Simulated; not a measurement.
{"formula": "NaFeIO6", "space_group": "P312", "property": "electric field gradients and quadrupole couplings", "method": {"name": "r²SCAN", "program": "dft", "known_error": "In our tests on 74 crystals, none a known magnet or with a U, 83 quadrupole couplings lay typically 10% from the measured ones, but small ones can be far off, and in four salts with nearly degenerate d orbitals Fe's Mössbauer splittings were mostly 1.6 to 3 times too large."}, "notes": ["The gradients are for atoms at rest. Vzz is the tensor's principal value of largest size. A coupling is the size of eQVzz/h, for the isotope's tabulated quadrupole moment Q (Stone, IAEA, INDC(NDS)-0833, 2021).", "Spin–orbit coupling is left out, which can move the gradients at and beside I. In our tests it moved some heavy elements' by next to nothing, and Bi's in Bi₂Se₃ by over half.", "The remaining notes are on the crystal's structure and ground state.", "r²SCAN can choose the wrong magnetic order, or give one to a crystal that really has none."], "caution": "Some of these results are doubtful; see the notes after them.", "structure": {"cell": {"a": 5.023, "c": 5.152}, "sites": [["Na", "1a", 0, 0, 0], ["Fe", "1d", "1/3", "2/3", 0.5], ["I", "1f", "2/3", "1/3", 0.5], ["O", "6l", 0.3791, 0.0021, 0.7055]], "relaxed_in": "r²SCAN", "starting_structure": "a calculated one, made by putting other elements into a structure from the Materials Project or the Crystallography Open Database and relaxing it with the learned potential PET-OMat"}, "values": {"sites": {"Na": {"Vzz_1e21_V_per_m2": -0.55, "asymmetry": 0.42, "isotope": "23Na", "quadrupole_coupling_size_MHz": 1.39, "highest_NQR_line_MHz": 0.716}, "Fe": {"Vzz_1e21_V_per_m2": -13.0, "asymmetry": 0.63}, "I": {"Vzz_1e21_V_per_m2": -5.91, "asymmetry": 0.84, "isotope": "127I", "quadrupole_coupling_size_MHz": 98.3, "highest_NQR_line_MHz": 26.7}, "O": {"Vzz_1e21_V_per_m2": 12.8, "asymmetry": 0.44, "isotope": "17O", "quadrupole_coupling_size_MHz": 7.94, "highest_NQR_line_MHz": 2.3}}}, "ground_state": {"method": "r²SCAN", "program": "dft", "energy_above_hull_meV_per_atom": 29, "magnetic_order": "antiferromagnetic"}, "notes_on_the_results": {"notes": ["The gradients are those of the magnetic state, whose order, uneven filling of the orbitals or slight distortion can give a site a gradient or an asymmetry that the structure's symmetry forbids. Where it makes a site's atoms differ, the largest is given. Vzz runs from −5.91 to +2.68 at I, from −0.55 to −0.43 at Na, from −13.0 to +5.1 at Fe and from −10.7 to +12.8 at O. An NQR line leaves out the hyperfine field of that order, which would split it.", "Where the asymmetry is near 1, Vzz's sign and axis say little.", "The remaining notes are on the crystal's structure and ground state.", "In its magnetic order, a distortion strains the crystal by up to 1.0% and shifts atoms by up to 0.07 Å, which is averaged out in the structure that is given.", "The ground state's band edges weren't searched for again with spin–orbit coupling, so its gap with that may be too wide.", "Without a U, the gap in r²SCAN of a compound with moments on an open d shell can be several times too narrow."]}, "run_times": {"this_property": ["r²SCAN single point with electric field gradients, 2 runs (36 atoms, 360 k-points, spin-polarised): 4.2 to 11 min each on 16 vCPUs.", "r²SCAN single point (36 atoms, 360 k-points, spin-polarised): 24 min on 16 vCPUs (Intel Xeon).", "Together these used 10 vCPU-hours."]}}